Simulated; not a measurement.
{"formula": "Ag2Bi2Al2S3Cl8", "space_group": "P-62c", "property": "large polarons", "method": {"name": "r²SCAN+rVV10, by Fröhlich's model and Feynman's solution of it, from the band masses, the Born charges and the vibrations at Γ, with the response to a field in r²SCAN", "program": "dft", "known_error": "In our tests on six simple semiconductors and halides, the electrons' coupling lay within 20% of the value that follows from measurements in five (listed by Devreese, arXiv:cond-mat/0004497) and was half of it in CuCl (whose measured phonon we took from memory), and holes, edges of d or f bands and compounds of Pb, Bi or Po weren't tested."}, "notes": ["Spin–orbit coupling is left out. Where an edge is made of the levels of Bi, other than s levels, it can change that carrier's mass severalfold, and the other values change with the mass.", "Masses are in electron masses, at the polar phonons' energy from each band edge, and α is the Fröhlich coupling. The model leaves out short-range forces, which can trap a carrier whatever its α.", "The remaining notes are on the crystal's structure and ground state.", "r²SCAN+rVV10 puts Cu's and Ag's filled d levels too high, so such a compound's gap is typically 1 to 2 eV too narrow, and can close.", "With spin–orbit coupling a gap in r²SCAN+rVV10 is usually too narrow, so it needn't be nearer the real one than the gap without."], "caution": "Some of these results are doubtful; see the notes after them.", "structure": {"cell": {"a": 6.892, "c": 22.016}, "sites": [["Ag", "2b", 0, 0, 0.25], ["Ag", "2c", "1/3", "2/3", 0.25], ["Bi", "4f", "1/3", "2/3", 0.6709], ["Al", "4f", "1/3", "2/3", 0.0802], ["S", "6h", 0.3794, 0.0475, 0.25], ["Cl", "4f", "1/3", "2/3", 0.5157], ["Cl", "12i", 0.099, 0.7592, 0.1165]], "relaxed_in": "r²SCAN+rVV10", "starting_structure": "a calculated one from the Materials Project"}, "values": {"electron_frohlich_coupling": null, "electron_polaron_binding_meV": null, "electron_polaron_mass_m_e": null, "hole_frohlich_coupling": null, "hole_polaron_binding_meV": null, "hole_polaron_mass_m_e": null, "mean_longitudinal_polar_phonon_meV": null}, "ground_state": {"method": "r²SCAN+rVV10", "program": "dft", "energy_above_hull_meV_per_atom": 6, "magnetic_order": "none"}, "notes_on_the_results": {"notes": ["A polar vibration is so soft that the coupling depends on small errors in the forces. The lowest polar one lies at 14 cm⁻¹, and its kinetic energy is 47% Bi, 26% Ag, 13% Cl and 11% S. Adding (2.5 meV)² to the square of each vibration's energy changes the coupling by more than our limit of 8%.", "ε∞ is 4.15 and ε₀ is 8.84, and 1/ε∞ − 1/ε₀, as a mean over directions, is 0.128. The longitudinal polar modes that screen most lie between 5 and 66 meV. One mean stands for them only roughly. Of all this, only ε∞ counts as a value.", "Electrons, at Γ: the conductivity mass is 0.53, and α uses ⟨√m⟩² = 0.53. Summed over the polar modes, α is 2.88, and with a mean phonon of 17 meV the length √(ħ/2mω) is 20.7 Å. The polaron is bound by 50.8 meV, and its mass is 0.95. None of these numbers for the electrons counts as a value, since they rest on that soft vibration.", "Holes, at Γ: the conductivity mass is 0.75, and α uses ⟨√m⟩² = 0.85, over 4 bands. Summed over the polar modes, α is 3.56, and with a mean phonon of 18 meV the length √(ħ/2mω) is 15.7 Å. The polaron is bound by 68.4 meV, and its mass is 3.6. With the band's anisotropy, the coupling is taken to add to the polaron's mass as α = 5.40 would in a round band. The bands' mixing, which is left out, would make the polaron heavier. By direction and band, the masses run from about 0.23 to 20 or more, so one mass stands for them only roughly. None of these numbers for the holes counts as a value, since they rest on that soft vibration.", "The lowest vibration at Γ, at 14 cm⁻¹, is too near zero to tell whether the crystal would distort.", "The remaining notes are on the crystal's structure and ground state.", "The ground state's band edges weren't searched for again with spin–orbit coupling, so its gap with that may be too wide."]}, "run_times": {"this_property": ["r²SCAN+rVV10 finite-difference Γ-point phonons with their ground state (34 atoms, 32 k-points): 8.7 min on 16 vCPUs (Intel Xeon).", "r²SCAN DFPT permittivity and Born charges with their ground state (34 atoms, 32 k-points, further k-points of its own for the field's response): 87 s on 16 vCPUs (AMD EPYC).", "r²SCAN+rVV10 single point with band energies, 2 runs (34 atoms, 16 k-points): 15 s (bands at 4 k-points) and 28 s (bands at 42 k-points) on 16 vCPUs.", "Together these used 2.9 vCPU-hours."]}}